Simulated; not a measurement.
{"formula": "Ho7PtI12", "space_group": "R-3", "property": "surface energy and band edges", "of": {"face": "(3 1 -4 2)", "terminations": ["HoI4 (out of Ho5PtI12), with Ho at 0.40 Å, Ho5PtI8 (out of Ho5PtI12) at 3.06 Å and Ho at 3.41 Å beneath it as cut", "4 I (out of Ho5PtI12), with Ho at 0.41 Å, Ho4PtI8 (out of Ho5PtI12) at 3.07 Å and Ho at 3.43 Å beneath it as cut"]}, "method": {"name": "r²SCAN+rVV10 on a slab", "program": "our DFT code"}, "notes": ["The cut isn't flat, but goes round some atoms.", "The cut breaks 5.9 Ho–I (3.04 to 3.24 Å) bonds per nm², for the two new faces together.", "The slab's two sides differ, so its energy and stress are their means, and any pair of numbers is in the order of the terminations.", "The slab is bare and stoichiometric. A learned potential (PET-OMat) chose its cut.", "The values leave out spin–orbit coupling.", "The remaining notes are on the crystal's structure and ground state.", "Ho is calculated as trivalent, with its 4f electrons held in the core, so their moment and levels are left out. Its PAW file is pslibrary's, regenerated with an added f projector that was set by agreement with VASP.", "The ground state's values with spin–orbit coupling are our DFT code's without it, plus the changes that VASP finds in r²SCAN, since our DFT code can't add it with our PAW files that hold 4f electrons in the core.", "r²SCAN+rVV10 can choose the wrong magnetic order, or give one to a crystal that really has none."], "caution": "Some of these results are doubtful; see the notes after them.", "values": {"mean_surface_energy_J_per_m2": null, "ionisation_energy_eV": null, "electron_affinity_eV": null}, "structure": {"cell": {"a": 15.391, "c": 10.447}, "sites": [["Ho", "3a", 0, 0, 0], ["Ho", "18f", 0.0446, 0.1593, 0.3516], ["Pt", "3b", 0, 0, 0.5], ["I", "18f", 0.0184, 0.5865, 0.161], ["I", "18f", 0.0524, 0.1858, 0.8417]], "relaxed_in": "r²SCAN+rVV10", "starting_structure": "a calculated one from the Materials Project", "slab": {"atoms": 120, "thickness_A": 18.1, "surface_cell": {"a": 9.54, "b": 24.88, "gamma": 85.6}}}, "ground_state": {"method": "r²SCAN+rVV10", "program": "our DFT code", "energy_above_hull_meV_per_atom": 7, "magnetic_order_without_4f_moments": "antiferromagnetic"}, "notes_on_the_results": {"notes": ["As cut, the slab seems to have an electric field inside, from a polar cut or from charge that passes between its sides, and it wasn't relaxed. Another termination of this face needn't have one. Such a field tilts a slab's levels, and makes its energy depend on its thickness. So its figures are unreliable, and none is given as a value.", "The remaining notes are on the crystal's structure and ground state.", "The spins lie 9.5 Å or more apart and hardly couple, so they would be paramagnetic at all but the lowest temperatures.", "The ground state's band edges weren't searched for again with spin–orbit coupling, so its gap with that may be too wide.", "In r²SCAN+rVV10, a gap as narrow as this crystal's is often half the real one, or less."], "on_the_method": {"known_error": "None applies, since it gives no value."}}, "run_times": {"this_property": ["The learned potential PET-OMat, first guess at the structure, which DFT may not use (40 atoms): 8 s on 4 vCPUs (Intel Xeon).", "The learned potential PET-OMat, screening and relaxations of candidate slabs, 4 runs: from 95 s (at most 96 atoms, 1 face) to 6.8 min (at most 133 atoms, 7 faces) on 16 vCPUs, summing to 14 min.", "Our DFT code, r²SCAN+rVV10 relaxation in a fixed cell, 2 runs (spin-polarised, cell with vacuum, 6 steps): 3.9 min (80 atoms, 3 k-points) and 13 min (40 atoms, 9 k-points) on 16 vCPUs.", "Our DFT code, r²SCAN+rVV10 relaxation in a fixed cell, 4 runs (spin-polarised, cell with vacuum): from 2.8 min (80 atoms, 9 k-points, 4 steps) to 8.7 min (120 atoms, 6 k-points, 5 steps) on 32 vCPUs (AMD EPYC), summing to 25 min.", "Our DFT code, r²SCAN+rVV10 single point, 10 runs (spin-polarised): from 28 s (40 atoms, 24 k-points) to 21 min (40 atoms, 198 k-points) on 16 vCPUs, summing to 48 min.", "Our DFT code, r²SCAN+rVV10 single point, 4 runs (120 atoms, spin-polarised, cell with vacuum): from 5.1 min (6 k-points) to 62 min (18 k-points) on 32 vCPUs, summing to 82 min.", "Our DFT code, r²SCAN+rVV10 single point with band energies, 3 runs (spin-polarised): from 26 s (40 atoms, 18 k-points, bands at 1 k-point) to 11 min (80 atoms, 9 k-points, bands at 14 k-points, cell with vacuum) on 16 vCPUs, summing to 12 min.", "Our DFT code, r²SCAN+rVV10 single point with band energies, 2 runs (120 atoms, 6 k-points, spin-polarised, cell with vacuum): 8.6 min (bands at 10 k-points) and 9.6 min (bands at 14 k-points) on 32 vCPUs (AMD EPYC).", "Our DFT code, HSE06 single point with band energies, 2 runs (40 atoms, 4 k-points, spin-polarised): 1.7 h (bands at 3 k-points) and 3.8 h (bands at 8 k-points) on 32 vCPUs (AMD EPYC).", "Our DFT code, PBEsol+U single point (40 atoms, 4 k-points, spin-polarised): 32 s on 16 vCPUs (AMD EPYC).", "Our DFT code, HSE06 single point, 2 runs (40 atoms, 4 k-points, spin-polarised): 19 min and 43 min (cell with vacuum) on 32 vCPUs (AMD EPYC).", "Our DFT code, HSE06 single point, out of memory, 2 runs (80 atoms, spin-polarised, cell with vacuum): 17 s (4 k-points) and 18 s (2 k-points) on 16 vCPUs.", "Together these used 303 vCPU-hours.", "These runs were for 4 cuts of its faces together."]}}